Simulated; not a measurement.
{"formula": "Y2Rh3Sn5", "space_group": "Cmc2_1", "property": "orbital make-up of the electronic states", "method": {"name": "r²SCAN, with Löwdin's projections of the states", "program": "our DFT code", "known_error": "In our tests on 61 crystals, our DFT code and VASP agreed within 0.05 eV on a centre and 1 point on a share nine times in ten, but another choice of orbitals often changes a share by 10 to 60% of itself, and typically moves a centre by 0.1 eV, or by 0.3 for an early metal's d and 0.7 for a metal's p."}, "notes": ["Our DFT code projects the states on free atoms' orbitals, made orthogonal by Löwdin's method, and our own script averages over energy, so counts and shares are approximate.", "A shell's centre is the mean energy of the middle 80% of its filled states, over all its element's atoms, and its marks are the means around their 10% and 90% points. Its count includes its share of the bonds, so a formally empty shell has one too.", "Energies are from the Fermi level, and states are counted down to −12 eV, or −17 for Y 4d, Sn 5s and Sn 5p. A shell may have gaps between its marks, so its centre is a mean and needn't be a level. Weight in a distant band can pull a mark far out, and the centre too.", "Densities of states are of both spins, and are converged to about 5%, except beside narrow peaks and in dips. Those at the Fermi level are averaged over about 0.1 eV, so beside a steep edge they take in its tail.", "The rest of the states lies in shells that aren't named, such as most elements' outer s, or in no orbital, as between the atoms. Most metals' empty p shells aren't projected on, so their neighbours' counts and shares take in part of that weight.", "The d shell of Y is wide enough to take in part of the neighbours' states, so its weight in the filled states and at the Fermi level can be too high.", "These states are calculated without spin–orbit coupling, which would split Sn 5p."], "values": {"filled_shells": {"Y 4d": {"electrons_per_atom": 2.1, "centre_eV": -2.46, "lower_mark_eV": -7.1, "upper_mark_eV": -0.4}, "Rh 4d": {"electrons_per_atom": 8.5, "centre_eV": -2.47, "lower_mark_eV": -4.2, "upper_mark_eV": -1.1}, "Sn 5s": {"electrons_per_atom": 1.3, "centre_eV": -7.7, "lower_mark_eV": -9.7, "upper_mark_eV": -3.2}, "Sn 5p": {"electrons_per_atom": 2.6, "centre_eV": -3.14, "lower_mark_eV": -6.6, "upper_mark_eV": -0.6}}, "states_at_the_fermi_level_per_eV_per_atom": 0.4, "mean_states_per_eV_per_atom_in_ranges_from_the_fermi_level": {"−1.5 to 0 eV": 0.65, "−0.3 to 0 eV": 0.5, "0 to 0.3 eV": 0.32, "0 to 1.5 eV": 0.3}, "shares_at_the_fermi_level_percent": {"Sn 5p": 37, "Rh 4d": 28, "Y 4d": 24, "Sn 5s": 5, "the rest": 6}, "states_at_the_fermi_level_per_eV_per_atom_of_its_element": {"Y 4d": 0.48, "Rh 4d": 0.37, "Sn 5s": 0.04, "Sn 5p": 0.29}}, "structure": {"cell": {"a": 4.409, "b": 26.391, "c": 7.224}, "sites": [["Y", "4a", 0, 0.0244, 0], ["Y", "4a", 0, 0.3281, 0.0193], ["Rh", "4a", 0, 0.1063, 0.7446], ["Rh", "4a", 0, 0.2776, 0.5276], ["Rh", "4a", 0, 0.4494, 0.7784], ["Sn", "4a", 0, 0.0963, 0.3747], ["Sn", "4a", 0, 0.2051, 0.8131], ["Sn", "4a", 0, 0.2103, 0.2403], ["Sn", "4a", 0, 0.3801, 0.4928], ["Sn", "4a", 0, 0.4526, 0.1617]], "relaxed_in": "r²SCAN", "starting_structure": "a measured one from the Crystallography Open Database"}, "ground_state": {"method": "r²SCAN", "program": "our DFT code", "energy_above_hull_meV_per_atom": 0, "magnetic_order": "none"}, "notes_on_the_results": {"notes": ["Within 1.5 eV of the Fermi level the density of states, per eV and atom and averaged over about 0.1 eV, is highest (0.80) at −1.45 eV. Within 1.5 eV of the Fermi level it is lowest (0.17) at +1.00 eV."]}, "run_times": {"this_property": ["Our DFT code, r²SCAN single point with density of states (20 atoms, 320 k-points, 2,025-point k-mesh for the density of states): 5.0 min on 16 vCPUs (AMD EPYC)."]}}